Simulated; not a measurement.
{"formula": "Ni12RhGa3", "space_group": "P4/mmm", "property": "magnetocrystalline anisotropy and orbital moments", "method": {"name": "r²SCAN with spin–orbit coupling, in the projected form, by second variation, summed by tetrahedra, without the spins' canting", "program": "dft", "known_error": "On 20 ferromagnetic metals in our tests, given their measured structures and orders, it had the measured easy direction for 16 and the anisotropy constant within a factor of two for 10, but another order can reverse its sign. r²SCAN has no unique form for spins that can tilt. On 60 random magnets with small cells, in the DFT code but with smearing, older PAW data and coarser k-meshes, the spin–orbit part in its multicollinear form, which we trust less, differed from the projected form's by a median of 21%, and had the other sign for 6."}, "notes": ["The anisotropy is for 0 K, and includes the dipolar energy. We haven't tested the orbital moments against measurements.", "An element's sites are numbered as they come in the structure.", "The remaining notes are on the crystal's structure and ground state.", "r²SCAN can give a metal moments that are too large, or that the real one lacks, and can choose the wrong order."], "caution": "Some of these results are doubtful; see the notes after them.", "structure": {"cell": {"a": 3.556, "c": 14.164}, "sites": [["Ni", "1a", 0, 0, 0], ["Ni", "1b", 0, 0, 0.5], ["Ni", "2g", 0, 0, 0.2509], ["Ni", "4i", 0, 0.5, 0.1266], ["Ni", "4i", 0, 0.5, 0.3756], ["Rh", "1c", 0.5, 0.5, 0], ["Ga", "1d", 0.5, 0.5, 0.5], ["Ga", "2h", 0.5, 0.5, 0.2528]], "relaxed_in": "r²SCAN", "starting_structure": "a calculated one from the Alexandria database"}, "values": {"anisotropy_constant_MJ_per_m3": -0.11, "anisotropy_energy_meV_per_magnetic_atom": -0.02, "easy_plane_at_right_angles_to": "c", "direction_is_clear_of_the_k_point_error": true, "field_that_turns_it_out_of_the_plane_T": 0.63, "spin_magnetisation_T": 0.42, "orbital_moments_μB": {"spins along c": {"Ni1": 0.061, "Ni2": 0.02, "Ni3": 0.02, "Ni4": 0.043, "Ni5": 0.021, "Rh": 0.057}, "spins along a": {"Ni1": 0.058, "Ni2": 0.028, "Ni3": 0.029, "Ni4": 0.038, "Ni5": 0.019, "Rh": 0.072}}}, "ground_state": {"method": "r²SCAN", "program": "dft", "energy_above_hull_meV_per_atom": 32, "magnetic_order": "ferromagnetic"}, "notes_on_the_results": {"notes": ["Spin–orbit coupling is added to the collinear state by second variation. In r²SCAN the spin moments within atomic spheres are Ni1 0.83, Ni2 0.42, Ni3 0.45, Ni4 0.69, Ni5 0.36, Rh 0.91, Ga1 −0.03 μB. The magnetic atoms are taken to be those of Ni1, Ni4 and Rh.", "The spins lie in the plane at right angles to c. Along c they cost 0.0198 meV per magnetic atom more, so K = −0.106 MJ/m³, to within about 0.032 from the k-points and how they are summed.", "In meV per magnetic atom, the energy along a less that along c is made of −0.0187 from spin–orbit coupling in second variation with smearing, +0.0024 from removing the smearing and −0.0035 from the dipolar fields between the atoms (without a sample's shape). Half the change in each element's spin–orbit energy is Ni +0.0634, Rh −0.0789, Ga −0.0015. That splits what two elements cause together equally between them, and would add up to the first part if second order were exact.", "Orbital moments are means over a site's atoms, projected on orthogonalised (Löwdin) atomic orbitals, in second variation, and positive where parallel to the atom's spin.", "As a magnet it has no easy axis, and so no magnetic hardness.", "The elements' parts nearly cancel, so second variation may be far off a self-consistent result.", "The dipolar part is summed over the spin density of the run without spin–orbit coupling. It leaves out each atom's field on itself, taking an atom to be all the points that lie nearest to it.", "In its projected form, r²SCAN sees the spin density only along the direction that is being tested, so a tilt of the spins away from that direction has no exchange field. Symmetry lets the spins cant when they lie along some of these directions. The projected form leaves out the energy of that canting, which can exceed the whole anisotropy, and reverse its sign.", "The finest k-mesh has 2,904 points. The directions' energies are summed on it by tetrahedra, which have no smearing but converge more slowly with the k-mesh. The density, the spin and orbital moments and the elements' shares have a Gaussian smearing of 0.1 eV. The PAW data and the cutoff, of 528 eV, are the defaults of the DFT code.", "The remaining notes are on the crystal's structure and ground state.", "The ground state leaves out spin–orbit coupling, which is strong on Rh, and can change or remove the moments, and with them the order and any gap."]}, "run_times": {"this_property": ["r²SCAN single point (16 atoms, 363 k-points, spin-polarised): 47 s on 8 vCPUs (Intel Xeon).", "NumPy and SciPy, dipolar sum over the spin density: 9 s on 8 vCPUs (Intel Xeon).", "r²SCAN single point with force-theorem magnetic anisotropy, continued from the converged state (16 atoms, 363 k-points, 2,904-point k-mesh for the non-self-consistent bands, spin-polarised): 11 min on 8 vCPUs (Intel Xeon).", "Together these used 93 vCPU-minutes."]}}